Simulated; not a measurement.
{"formula": "BaCaNiF7", "space_group": "P2_1/c", "property": "orbital make-up of the electronic states", "method": {"name": "r²SCAN+U (U = 2.4 eV on Ni), with Löwdin's projections of the states", "program": "our DFT code", "known_error": "In our tests on eleven compounds of Cr to Ni, VASP's U, which acts on other orbitals than our DFT code's, gave the d states 1 to 9 points more of the valence edge, in one made the lowest empty state another band's, and moved the d states' centre up by up to 0.4 eV and the anion's p down by up to 0.6 in the five where those were compared, while another choice of orbitals often changes a share by 10 to 60% of itself."}, "notes": ["Our DFT code projects the states on free atoms' orbitals, made orthogonal by Löwdin's method, and our own script averages over energy, so counts and shares are approximate.", "A shell's centre is the mean energy of the middle 80% of its filled states, over all its element's atoms, and its marks are the means around their 10% and 90% points. Its count includes its share of the bonds, so a formally empty shell has one too.", "What a shell has below the lowest energy that is counted, as in the 2s bands of N, O and F, is left out, so its count can be short.", "Energies are from the valence-band top, and states are counted down to −12 eV, or −17 for Ba 5p. A shell may have gaps between its marks, so its centre is a mean and needn't be a level. Weight in a distant band can pull a mark far out, and the centre too.", "The U lowers the filled states of the shell that it acts on and raises the empty ones, so these figures depend on its size.", "The shares of the highest filled and the lowest empty state are means over any states that are degenerate with them. Those within 0.3 eV can differ, since a flatter band nearby can outweigh that state.", "The rest of the states lies in shells that aren't named, such as most elements' outer s, or in no orbital, as between the atoms. Most metals' empty p shells aren't projected on, so their neighbours' counts and shares take in part of that weight.", "The empty d shells of Ba and Ca are projected on for the shares, and not for the counts.", "The d shells of Ba and Ca are wide enough to take in part of the neighbours' states, so their weight in the filled states can be too high.", "These states are calculated without spin–orbit coupling, which would split Ba 5p.", "The remaining notes are on the crystal's structure and ground state.", "In our tests on five chlorides and bromides, the gap in r²SCAN with a U was up to 1.5 eV too narrow. We have tested no fluoride, whose gap may be several eV too narrow.", "r²SCAN+U can choose the wrong magnetic order, or give one to a crystal that really has none."], "caution": "The crystal's structure or ground state is in some doubt; see the notes after the results.", "structure": {"cell": {"a": 5.556, "b": 10.859, "c": 9.206, "beta": 93.34}, "sites": [["Ba", "4e", 0.2237, 0.1565, 0.475], ["Ca", "4e", 0.2312, 0.575, 0.3677], ["Ni", "4e", 0.3064, 0.6584, 0.7017], ["F", "4e", 0.0256, 0.7429, 0.7839], ["F", "4e", 0.1247, 0.5227, 0.1433], ["F", "4e", 0.132, 0.5304, 0.613], ["F", "4e", 0.2347, 0.7448, 0.5407], ["F", "4e", 0.3878, 0.5639, 0.855], ["F", "4e", 0.4188, 0.1044, 0.9118], ["F", "4e", 0.5027, 0.7138, 0.2788]], "relaxed_in": "r²SCAN+U (U = 2.4 eV on Ni)", "starting_structure": "a calculated one from the Alexandria database"}, "values": {"filled_shells": {"Ba 5p": {"electrons_per_atom": 6.0, "centre_eV": -8.97, "lower_mark_eV": -9.1, "upper_mark_eV": -8.0}, "Ni 3d": {"electrons_per_atom": 7.9, "centre_eV": -3.05, "lower_mark_eV": -5.0, "upper_mark_eV": -0.8}, "F 2p": {"electrons_per_atom": 5.7, "centre_eV": -2.17, "lower_mark_eV": -4.4, "upper_mark_eV": -0.7}}, "shares_within_0.3_eV_of_the_valence_band_top_percent": {"F 2p": 65, "Ni 3d": 32, "Ca 3d": 1, "the rest": 2}, "shares_within_0.3_eV_of_the_conduction_band_bottom_percent": {"Ni 3d": 53, "F 2p": 44, "Ba 5d": 1, "the rest": 3}, "shares_of_the_highest_filled_state_percent": {"F 2p": 67, "Ni 3d": 31, "Ca 3d": 1, "the rest": 1}, "shares_of_the_lowest_empty_state_percent": {"Ni 3d": 54, "F 2p": 42, "Ba 5d": 1, "the rest": 3}}, "ground_state": {"method": "r²SCAN+U", "program": "our DFT code", "energy_above_hull_meV_per_atom": 40, "magnetic_order": "antiferromagnetic", "kind_of_order_is_decided_in_this_method": false}, "notes_on_the_results": {"notes": ["The highest energy at which Ba 5p holds most of the states is −8.83 eV, and the next band begins 3.40 eV above that.", "The remaining notes are on the crystal's structure and ground state.", "The magnetic order is undecided, since the lowest states are too close to rank with confidence.", "The electrons with a U may settle in several states, and this is the lowest that a search found in this cell."]}, "run_times": {"this_property": ["Our DFT code, r²SCAN+U single point with density of states, 2 runs (40 atoms, 45 k-points, 300-point k-mesh for the density of states, spin-polarised): 5.0 to 6.1 min each on 16 vCPUs (AMD EPYC).", "Of these, the runs added for the analysis of the shells (methods run: r²SCAN+U) used 79 vCPU-minutes.", "Of these, the runs added for the analysis of the band edges (methods run: r²SCAN+U) used 97 vCPU-minutes.", "A calculation may also rest on runs that weren't added for it."]}}